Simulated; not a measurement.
{"step": "CNH2* → NH2* + C*", "face": "CoSi₂(111)", "about": "Part of a network of reactions for the thermal atomic layer deposition of CoSi2 on itself. The slab was cut from the crystal at rev-vdW-DF2's lattice (a = 5.349 Å), and is 10.7 Å thick, with its lowest 50% of atoms held and Si outermost. In rev-vdW-DF2 it had the lowest surface energy of 18 endings of 9 low-index faces that aren't polar, each in its smallest cell, at chemical potentials midway between those of the film's equilibria with its two neighbouring solids. In rev-vdW-DF2's tests of this slab with Cl, CO and an adatom, a finer k-mesh than the energies' moved an energy of adsorption by up to 0.02 eV (1.6%), a wider cell (where the site was the same) by 0.01 eV (1.2%), and more held layers by 0.09 eV (7.5%), where the percentages are of those energies' mean size.", "method": "Plane-wave PAW DFT in our DFT code. rev-vdW-DF2 made the structures and vibrations, from starts that learned potentials proposed, and r²SCAN+rVV10, optB88-vdW and RPBE are single points on those structures. optB88-vdW is close kin to rev-vdW-DF2, so their agreement shows little, and RPBE has no dispersion, so it binds large fragments too weakly. A star marks what is adsorbed. Each fragment is alone in its cell on a clean face, where a film that grows is crowded and rough. Energies are electronic, with no zero-point energy unless they say so. The slab is Co36Si72, with its lowest 54 atoms held, in a cell of 1.12 nm² by 27.5 Å, with a dipole correction. Its k-mesh is 2×2 shifted for structures and 3×3 shifted for energies, which are extrapolated from a Gaussian smearing of 0.2 eV. Each energy had a search for lower electronic states. rev-vdW-DF2's also tested for a magnet, and the other methods have spin only where it found one. Wavenumbers are with the slab held still, so by the reduced mass the stretch of a bond to one of its atoms is too low, by up to about half where that atom is much the lighter. Reactants and products are each at their lowest found, and apart, from runs that aren't among those timed here. Atoms count as bonded within 1.22 times the sum of their covalent radii plus 0.1 Å, and hollows of different stacking aren't told apart.", "search": "The learned potential PET-MAD began 18 scans and 40 guesses with the bonds half made, and refined the lowest, which it also tried at 24 other places. Another learned potential climbed from 32 copies of the lowest tops. DFT tried 1 of the lowest paths, and a lower one may exist. Moves between sites and conformers are taken to be faster than the step. One calculator jumped between all these structures, which is the likely cause of any warning on its trajectory's energy.", "known_errors": ["Against 15 barriers of small molecules on Ru, Rh, Ir and NiAl, derived from measurements (three are those of functionals that match molecular beams, one of them RPBE), the mean absolute error was 0.41 eV (46% of the mean size) in rev-vdW-DF2, 0.50 (55%) in r²SCAN+rVV10, 0.35 (39%) in optB88-vdW and 0.16 (18%) in RPBE. On average rev-vdW-DF2 put the 7 from the gas 0.56 eV (77%) too low, the 5 splittings on the surface 0.29 eV (31%) too low and the 3 recombinations 0.28 eV (22%) too high. In rev-vdW-DF2, 29 differences between them of over 0.2 eV (0.87 on average) were 58% off, and 86% had the right sign. So rev-vdW-DF2 missed our pass mark (0.2 eV and 25%, with differences under 50% off and 85% right in sign). RPBE met it. Trends between faces are barely tested. No measured case had a halogen, a precursor or a large ligand, or was on Mo or a silicide.", "A random 162 steps were searched again on PET-MAD alone, about three times as hard and from another seed. In rev-vdW-DF2 its top was over 0.1 eV lower (about 14% of a typical barrier) in 24, and that much higher in 11. Only 10 of the lower ones were converged saddles that lead to the products, and those were at most 0.5 eV lower.", "As a test of the program alone, VASP made r²SCAN+rVV10 single points on the same structures for 1099 steps of smaller fragments without spin. Its barriers differed from our DFT code's by a mean 0.004 eV (0.6% of their mean size), and by at most 0.03."], "outcome": "The top is a saddle that was converged on DFT's forces, with a negative curvature along its mode. DFT relaxations from its two sides gave the structures before and after it. Those could stop at 0.05 eV/Å, so either may be a shelf and no true minimum.", "top_above_the_reactants_eV": {"rev-vdW-DF2": 1.58, "r²SCAN+rVV10": 1.69, "optB88-vdW": 1.51, "RPBE": 1.69, "range": "0.18 eV, 11% of their mean size (0.18 eV without RPBE)"}, "reaction_energy_eV": {"rev-vdW-DF2": 0.35, "r²SCAN+rVV10": 0.24, "optB88-vdW": 0.33, "RPBE": 0.59, "range": "0.35 eV, 93% of their mean size (0.11 eV without RPBE)", "signs": "agree"}, "rates": {"about": "By transition-state theory, at kT/h over the highest in free energy of the top and the two sides, with no tunnelling, diffusion or count of equivalent paths. Where two fragments meet, a constant is per site, and is to be multiplied by both coverages. The adsorbate's atoms vibrate harmonically on a rigid slab, with imaginary modes and those under 50 cm⁻¹ raised to that, which understates the entropy of what is loosely bound.", "°C": [200, 300, 400], "forward": {"rev-vdW-DF2_zero_point_change_to_the_top_eV": -0.1, "rev-vdW-DF2_prefactor_over_the_top_at_300_°C_per_s": "5.3e+12", "log10_rate_constant_per_s": {"rev-vdW-DF2": [-3.2, -0.4, 1.6], "r²SCAN+rVV10": [-4.3, -1.3, 0.8], "optB88-vdW": [-2.4, 0.3, 2.2], "RPBE": [-4.3, -1.3, 0.9], "range": [1.9, 1.6, 1.4], "range_without_RPBE": [1.9, 1.6, 1.4]}}, "backward": {"rev-vdW-DF2_zero_point_change_to_the_top_eV": -0.07, "rev-vdW-DF2_prefactor_over_the_top_at_300_°C_per_s": "1.7e+13", "log10_rate_constant_per_s": {"rev-vdW-DF2": [0.7, 3.0, 4.5], "r²SCAN+rVV10": [-1.6, 1.0, 2.9], "optB88-vdW": [1.3, 3.5, 5.0], "RPBE": [2.2, 4.2, 5.6], "range": [3.8, 3.2, 2.7], "range_without_RPBE": [2.9, 2.5, 2.1]}}}, "in_rev-vdW-DF2": {"apart": {"CNH2*": "C to 1 Co and 1 Si", "C*": "C to 2 Co and 2 Si", "NH2*": "N to 1 Co and 1 Si"}, "along_the_path": {"before": {"eV_against_the_top_on_the_structures_mesh": -0.91, "parting_C1–N2_Å": 1.5, "bonded": "C to 1 Co and 2 Si; N to 1 Si"}, "top": {"eV_against_the_top_on_the_structures_mesh": 0.0, "parting_C1–N2_Å": 2.32, "bonded": "C to 1 Co and 2 Si; N to 1 Si"}, "after": {"eV_against_the_top_on_the_structures_mesh": -1.17, "parting_C1–N2_Å": 4.61, "bonded": "C to 1 Co and 3 Si; N to 1 Si"}}, "at_the_top": {"bonds_to_the_slab_Å": {"C1–Co(s)": [1.82], "C1–Si(s)": [1.91, 1.93], "N2–Si(s)": [1.8]}, "own_bonds_Å": {"N2–H3": 1.02, "N2–H4": 1.02}, "bader_charge_e": -1.97, "bader_charges_e": {"C1": -1.4, "N2": -1.34, "H3": 0.38, "H4": 0.38}, "work_function_eV": {"clean": 5.15, "with_it": 4.62}, "d_band_centre_of_the_bonded_atoms_when_clean_eV": -1.26, "largest_move_of_a_slab_atom_Å": 0.51, "wavenumbers_cm-1": "257i 138 245 285 530 555 578 650 758 1495 3382 3486", "structure_Å": "C1 0.00 0.00 0.60; N2 1.80 -0.98 1.69; H3 1.40 -1.75 2.24; H4 2.37 -0.37 2.28; Co(s) 0.49 -0.44 -1.10; Si(s) -1.42 -1.24 0.20; Si(s) 0.38 1.81 0.11; Si(s) 2.34 -1.34 0.02"}}, "notes_on_the_results": {"doubts": ["C* moves an atom of the slab by 1.04 Å, so it doesn't simply lie on the face as that was cut."]}, "run_times": ["a search for a fragment's poses with the learned potential PET-MAD (112 atoms): 258 s on 16 vCPUs (AMD EPYC).", "a search for a step's saddles with the learned potential PET-MAD (112 atoms): 1,913 s on 16 vCPUs (AMD EPYC).", "rev-vdW-DF2 search for a saddle and its ends in our DFT code, with the learned potential PET-MAD choosing the steps (112 atoms): 754 s on 16 vCPUs (AMD EPYC).", "rev-vdW-DF2 relaxation of a slab in our DFT code (108 atoms): 32 s on 16 vCPUs (AMD EPYC).", "rev-vdW-DF2 single point on a slab in our DFT code, with a search for lower electronic states, 3 runs (108 to 112 atoms): 19 to 399 s each on 16 vCPUs (AMD EPYC).", "r²SCAN+rVV10 single point on a slab in our DFT code, with a search for lower electronic states, 2 runs (108 to 112 atoms): 115 to 206 s each on 16 vCPUs (AMD EPYC).", "optB88-vdW single point on a slab in our DFT code, with a search for lower electronic states, 2 runs (108 to 112 atoms): 45 to 84 s each on 16 vCPUs (AMD EPYC).", "RPBE single point on a slab in our DFT code, with a search for lower electronic states, 2 runs (108 to 112 atoms): 34 to 57 s each on 16 vCPUs (AMD EPYC).", "searches for saddles and their ends with a learned potential, and not DFT (112 atoms): 45 s on one shared H100.", "rev-vdW-DF2 force constants of an adsorbate by finite differences in our DFT code (112 atoms): 539 s on 16 vCPUs (AMD EPYC)."]}